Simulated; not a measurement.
{"property": "core-level binding energies and their shifts (XPS)", "surface": "α-cristobalite SiO₂(101) with 4.9 single silanols per nm²", "species": "What this step leaves on the surface.", "step": "Ligand swap with a co-reactant, on α-cristobalite SiO₂(101) with 4.9 single silanols per nm²: first MoCl₅ binds at O–H and loses Cl as HCl; and in this step AlHMe₂ monomer swaps H for the grafted group's Cl", "equation": "O–MoCl₄* + AlHMe₂ → O–MoHCl₃* + AlMe₂Cl", "notation": "A star marks what is bound to the surface. The atoms before a grafted atom count the surface's hydrogens that its ligands have taken, and it may be bonded to more. Me is methyl. AlHMe₂ arrives as a monomer. Such compounds can form dimers or chains, and the energies leave out what it takes to part those.", "molecules": ["MoCl₅, molybdenum pentachloride", "AlHMe₂, hydridodimethylaluminium (DMAH)"], "structure_from": "r²SCAN+rVV10 in our DFT code relaxed it, after a search with a learned potential. In that functional the step's energy is -0.80 eV, where a negative one is downhill. That doesn't show that the step occurs, and the product may have lower forms.", "series": ["Core levels after a step on α-cristobalite SiO₂(101) with 4.9 single silanols per nm²: first MCl₅ binds at O–H and loses Cl as HCl; and in this step AlHMe₂ monomer swaps H for the grafted group's Cl, changing the central atom M", "Core levels after a step on α-cristobalite SiO₂(101) with 4.9 single silanols per nm²: first a precursor of Mo binds at O–H and loses Cl as HCl; and in this step AlHMe₂ monomer swaps H for the grafted group's Cl, changing the rest of the precursor", "Core levels after a step on α-cristobalite SiO₂(101) with 4.9 single silanols per nm²: first MoCl₅ binds at O–H and loses Cl as HCl; and in this step a molecule swaps H for the grafted group's Cl, changing the molecule"], "slab": "The slab was cut from the bulk crystal, with two sheets of tetrahedra. Its lowest layers are held at the bulk's places, and their cut bonds are capped with H. Its top was annealed with the learned potential PET-MAD-S 1.6, and r²SCAN+rVV10 then chose among several forms. Here its cell has 64 O, 32 Si, 16 H, Mo and 3 Cl in all, on 1.63 nm², which makes 0.61 of the added species per nm².", "definition": "A binding energy is the energy that takes one electron out of that atom's core shell, with the other electrons relaxed and the nuclei held, as in the main line of an X-ray photoelectron spectrum (XPS). It counts from the clean face's vacuum level, with the substrate's own lines held where they are on the clean face, as spectra are aligned in practice. A measured spectrum counts from the sample's Fermi level, and so lies several eV lower, so it's the distances between the lines here, the substrate's included, that compare with one. A shift is this line less the other, so that a positive one is a higher binding energy. Its initial-state part is the change in the depth of the shell's Kohn–Sham level without a hole, and its final-state part is the rest, which is negative where the hole is better screened. Satellites, multiplets and vibrations are left out.", "method": "Plane-wave PAW DFT in VASP 6.6.1, in r²SCAN, HSE06 and PBEsol, all on that one structure, with a cutoff of 450 eV, real-space projectors, Gaussian smearing of 0.05 eV, the Γ point, and the Coulomb kernel cut off across the vacuum. The PAW files are O, Si_GW, H, Mo_sv and Cl_GW. Each energy is the difference of two self-consistent total energies, with and without the hole (ΔSCF). The hole is spherical and has no spin, and the rest of the core is frozen. The runs are spin-polarised, with the total moment held at 1 μB. The electron leaves the slab. Our own classical correction turns the thin slab, with a hole in every cell, into a thick solid with one hole. It treats the hole as a charge in a layered dielectric (after Komsa and Pasquarello, Phys. Rev. Lett. 110, 095505, 2013), whose permittivity is the slab's own answer to a field in r²SCAN. With a hole the bands' fillings are held, with few or no empty bands, so VASP's warnings of too few bands and of their order are expected. The energy is minimised until a step gains under 3 meV, or for at most 21 steps (twice, if those still gain over 30), in PBEsol from the ground state's orbitals, and then in each other functional from the last one's. That aims at the state which grows out of the ground state, though where the hole pulls an empty level down, electrons can drift into it. Charges are Bader's, from critic2, and count the hole's own. They're only a rough guide to a shift, since a hole makes its atom's basin swell, and the border between two atoms of one element moves easily. So a species' gain of Bader electrons overstates what the hole draws from the slab, most of all where its atom is bonded to the surface. A bond here is a distance within about 0.4 Å of the sum of two covalent radii.", "scale": "", "known_errors": "Our lab check was on OH, water and small molecules on oxides, half of them on TiO₂. r²SCAN missed 14 measured shifts between two lines of one element in one sample by 0.30 eV on average, or 11% of their mean size (HSE06 by 0.31 eV and PBEsol by 0.29 eV), and by 1.1 at most, and had the right sign in 14 of the 14 of 0.2 eV or more. It missed 4 distances between lines of unlike elements by 0.34 eV on average, or 0.16% (HSE06 by 0.26 eV and PBEsol by 0.53 eV), and by 0.5 at most. That met our own marks. It had no case like this one, with such a species on this sort of substrate, so these values' errors may be larger. A transition metal's own line in a compound is less sure: r²SCAN missed 6 measured shifts of Ti, Cr, Fe and Co between gases by 0.45 eV on average, or 18% (HSE06 by 0.30 eV). The scale of Mo is set in a metallic crystal, and carries over to other materials less well. On such scales r²SCAN's binding energies of gases were off from measurements by -0.1 to +0.1 eV for Sn, -1.2 to -0.3 eV for Ti, -1.1 to -0.3 eV for Cr, +0.3 to +0.4 eV for Fe and +0.2 to +0.9 eV for Co (at most 0.3%), and no other element was tested. A distance between such a line and another element's has that error too, and shifts between like compounds should be surer. On the molecules by which we chose the PAW files, r²SCAN's shifts differed on average from those of all-electron PySCF, whose whole core relaxes, by 0.17 eV for Mo (3%; 4 molecules; 0.04 eV in the final-state part alone), 0.09 eV for Cl (3%; 7 molecules; 0.03 eV in the final-state part alone), 0.03 eV for O (2%; 8 molecules; 0.05 eV in the final-state part alone) and 0.18 eV for Si (7%; 6 molecules; 0.11 eV in the final-state part alone). In tests on a few insulators and semiconductors, a line moved by 0.03 eV on average and 0.16 at most with the holes twice as far apart, at the same coverage (21 holes, in PBEsol); by 0.03 eV on average and 0.10 at most with a thicker slab (9 holes, in PBEsol); by 0.01 eV on average and 0.08 at most with a finer k-mesh (15 holes, in PBEsol); by 0.03 eV on average and 0.13 at most with a cutoff of 600 eV and exact projectors (9 holes, in r²SCAN). Between our thin slabs of one compound, the distance of the substrate's own lines from each other varies by up to about 0.4 eV (0.7 in SrTiO₃). No shift of a surface species from a free molecule was checked against measurements, and such a one also has the error of the face's vacuum level. The lines are for this coverage, and include the field of the species in the other cells. In three PBEsol tests outside metals, a quarter of the coverage moved a line by 0.14 to 0.37 eV, or 14 to 27% of the species' change to the vacuum level. A line also depends on its structure: bonds 0.02 Å shorter moved one molecule's Hf 4f by 0.22 eV.", "substrate": {"about": "Its own lines are of a hole on one atom near the clean slab's middle, which is only 4 Å under its outermost atoms, moved by their initial-state shifts to the mean of that element's atoms there.", "binding_energy_eV": {"Si 2p3/2": {"r²SCAN": 108.64, "HSE06": 108.69, "PBEsol": 108.4}, "O 1s": {"r²SCAN": 537.97, "HSE06": 537.95, "PBEsol": 537.94}}, "electronic_permittivity_in_the_slab's_middle_in_r²SCAN": 2.2, "change_of_the_vacuum_level_from_the_clean_face's_in_r²SCAN_eV": 0.09}, "lines": [{"line": "Mo 3d5/2", "atom": "Mo1", "which_is": "Mo in Cl3HMo, bonded to H and 3 Cl, and to O of the surface", "atoms_like_it_with_itself": 1, "bond_lengths_ang": {"H": [1.67], "Cl": [2.26, 2.27, 2.34], "surface O": [1.79]}, "height_over_the_clean_face's_outermost_heavy_atom_ang": 1.4, "doubt": "Its energy was slow to settle, probably as electrons drifted into a level that the hole pulls down. So every functional's value may include some or all of that transfer, and a measured line may be split, or lie higher. The atom has a moment, so its measured line is split by the hole's spin, and this is only about the mean of those parts. The functionals differ by over 1 eV, which is far more than usual.", "binding_energy_eV": {"r²SCAN": 237.97, "HSE06": 238.61, "PBEsol": 237.44}, "shifts": [{"from": "free Mo(CO)6's Mo bonded to 6 C", "eV": {"r²SCAN": 3.12, "HSE06": 3.77, "PBEsol": 2.65}, "initial-state_part_in_r²SCAN_eV": 3.49, "final-state_part_in_r²SCAN_eV": -0.37}], "in_r²SCAN": {"bader_charge_without_and_with_the_hole_e": [2.03, 1.71], "species'_gain_of_bader_electrons_with_the_hole": 0.36, "moment_without_and_with_the_hole_muB": [0.82, 0.76], "correction_for_the_hole's_images_already_included_eV": 2.19}}, {"line": "Cl 2p3/2", "atom": "Cl2", "which_is": "Cl in Cl3HMo, bonded to Mo", "atoms_like_it_with_itself": 3, "bond_lengths_ang": {"Mo": [2.34]}, "hydrogen_bonds": ["accepted from O, 2.49 Å from the H", "accepted from O, 2.38 Å from the H"], "height_over_the_clean_face's_outermost_heavy_atom_ang": 2.1, "binding_energy_eV": {"r²SCAN": 205.17, "HSE06": 205.24, "PBEsol": 205.2}, "shifts": [{"from": "free HCl's Cl bonded to H", "eV": {"r²SCAN": -2.22, "HSE06": -2.15, "PBEsol": -2.19}, "initial-state_part_in_r²SCAN_eV": 0.25, "final-state_part_in_r²SCAN_eV": -2.47}], "in_r²SCAN": {"bader_charge_without_and_with_the_hole_e": [-0.53, 0.08], "species'_gain_of_bader_electrons_with_the_hole": 0.18, "range_of_the_like_atoms'_initial-state_shifts_from_this_one_eV": [-0.05, 0.01], "correction_for_the_hole's_images_already_included_eV": 2.23}}, {"line": "O 1s", "atom": "O3", "which_is": "surface O bonded to Si, and to Mo of the species", "atoms_like_it_with_itself": 1, "bond_lengths_ang": {"Si": [1.67], "species Mo": [1.79]}, "height_over_the_clean_face's_outermost_heavy_atom_ang": -0.4, "binding_energy_eV": {"r²SCAN": 538.58, "HSE06": 538.56, "PBEsol": 538.57}, "shifts": [{"from": "the substrate's own line", "eV": {"r²SCAN": 0.61, "HSE06": 0.61, "PBEsol": 0.63}, "initial-state_part_in_r²SCAN_eV": 1.77, "final-state_part_in_r²SCAN_eV": -1.16}], "in_r²SCAN": {"bader_charge_without_and_with_the_hole_e": [-1.24, -0.78], "correction_for_the_hole's_images_already_included_eV": 2.12}}], "agreement_of_the_functionals": {"shifts_whose_sign_they_agree_on": 3, "shifts_whose_sign_they_disagree_on": 0, "their_mean_span": "0.40 eV, or 20% of the shifts' mean size"}, "clean_face's_top_atoms'_binding_energies_in_r²SCAN_eV": ["O bonded to H and Si, 0.3 Å deep: 538.52", "O bonded to 2 Si, 1.3 Å deep: 538.13", "O bonded to 2 Si, 1.9 Å deep: 538.04", "O bonded to 2 Si, 2.9 Å deep: 537.98"], "structure": {"about": "In Å, with z along the outward normal. The atoms with lines are numbered, and the rest of the species and the slab's nearest atoms follow.", "cell_ang": [[12.857, 0.0, 0.0], [-2.052, 12.692, 0.0], [0.0, 0.0, 21.0]], "atoms": ["Mo1 0.00 0.00 0.00", "Cl2 1.63 1.54 0.68", "O3 0.32 -0.10 -1.76", "Cl -1.31 -1.82 0.34", "Cl -1.61 1.38 0.81", "H 0.99 -0.92 0.97", "Si 0.20 -0.75 -3.29", "H 0.65 3.20 -0.72", "H 3.52 0.57 -0.62", "O 0.80 0.38 -4.26", "O 1.06 -2.09 -3.29", "O -1.33 -1.11 -3.59", "H -2.52 2.98 -1.22", "O -0.03 3.55 -1.30", "O 2.75 1.79 -3.13", "O 3.88 0.12 -1.39", "Si 1.57 1.81 -4.24", "O -2.62 1.11 -3.27", "O -3.32 3.18 -1.73"]}, "run_times": ["the ground state of a slab in VASP, in PBEsol and then r²SCAN and then HSE06, with its answer to a field (116 atoms): 1,717 s on 16 vCPUs (AMD EPYC).", "a core hole of a slab in VASP, in PBEsol and then r²SCAN and then HSE06, 3 runs (116 atoms): 1,514 to 2,807 s each on 16 vCPUs (AMD EPYC)."]}